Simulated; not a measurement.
{"formula": "Li2MnP4O12", "space_group": "Pnma", "property": "a calculation that gave no result", "of": {"calculation": "magnetocrystalline anisotropy", "settings": {"functional": "r2SCAN", "self-consistent": false}}, "method": {"name": "magnetocrystalline anisotropy, for the crystal as relaxed in r²SCAN+U (U = 1.7 eV on Mn)", "program": "dft"}, "notes": ["The remaining notes are on the crystal's structure and ground state.", "In our tests on oxides of divalent Mn or Ni, the gap in r²SCAN with a U was mostly too narrow, by up to 1.8 eV.", "r²SCAN+U can choose the wrong magnetic order, or give one to a crystal that really has none."], "structure": {"cell": {"a": 9.438, "b": 9.31, "c": 10.093}, "sites": [["Li", "8d", 0.0057, 0.1013, 0.1741], ["Mn", "4c", 0.0121, 0.25, 0.8044], ["P", "4c", 0.2272, 0.25, 0.5154], ["P", "4c", 0.3057, 0.25, 0.1059], ["P", "8d", 0.2081, 0.5367, 0.3877], ["O", "4c", 0.1446, 0.25, 0.6394], ["O", "4c", 0.1495, 0.25, 0.1253], ["O", "4c", 0.3855, 0.25, 0.52], ["O", "4c", 0.4012, 0.25, 0.2228], ["O", "8d", 0.1166, 0.5707, 0.2711], ["O", "8d", 0.135, 0.0587, 0.8781], ["O", "8d", 0.1477, 0.6162, 0.5161], ["O", "8d", 0.1722, 0.1241, 0.4217]], "relaxed_in": "r²SCAN+U (U = 1.7 eV on Mn)", "starting_structure": "a measured one from the Crystallography Open Database"}, "ground_state": {"method": "r²SCAN+U", "program": "dft", "energy_above_hull_meV_per_atom": 10, "magnetic_order": "antiferromagnetic"}, "notes_on_the_results": {"notes": ["The anisotropy is not settled, since spin–orbit coupling cants the spins or mixes the levels too strongly for second variation to hold. Second variation gives K = 0.0009 MJ/m³, which isn't given as a value. Spin–orbit coupling is added to the collinear state by second variation. In r²SCAN the spin moments within atomic spheres are Mn ±4.20 μB. This calculation leaves out the U, so its moments and gap differ from the ground state's. Without spin–orbit coupling, and on a rough k-mesh, the gap is about 3.9 eV. The finest k-mesh has 216 points, with 459 empty bands and a smearing of 0.05 eV."]}, "run_times": {"this_calculation": ["r²SCAN single point with force-theorem magnetic anisotropy, 2 runs (76 atoms, 3×3×3 k-mesh, spin-polarised): 12 min and 55 min (6×6×6 k-mesh for the non-self-consistent bands) on 16 vCPUs (AMD EPYC).", "pymatgen, Ewald sums of magnetic dipoles: 2 s on 4 vCPUs (AMD EPYC).", "Together these used 18 vCPU-hours."]}}